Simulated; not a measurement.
{"formula": "La4IrPd2", "space_group": "C2/m", "property": "Bader charges", "method": {"name": "r²SCAN, with Bader's analysis of the density", "program": "our DFT code", "known_error": "In our tests on over 100 crystals, our DFT code's and VASP's mean charges of an element differed by 0.01 e in the median, and by about 0.3 e at most, in perchlorates, where our DFT code's match a calculation with all the electrons."}, "notes": ["Sites are numbered by element in the order of the structure's list, and are given only where an element's atoms differ by 0.05 e or more.", "A Bader charge is not an oxidation state: in a salt it's usually smaller, and in an alloy it also counts how the atoms share the space.", "Our own script averages the atoms' charges, and gives any maximum of the density on a bond between two like atoms of a non-metal or metalloid to those atoms.", "Electrons between the atoms, as in an electride, count as an atom's unless the density has a maximum there.", "The values leave out spin–orbit coupling."], "values": {"mean_charges_e": {"La": 1.19, "Ir": -1.98, "Pd": -1.38}, "charges_of_unlike_sites_e": {"La1": 1.24, "La2": 1.13}, "mean_basin_volumes_Å3": {"La": 27.6, "Ir": 33.7, "Pd": 28.5}}, "structure": {"cell": {"a": 14.804, "b": 4.494, "c": 6.284, "beta": 105.85}, "sites": [["La", "4i", 0.1524, 0, 0.8008], ["La", "4i", 0.4098, 0, 0.7263], ["Ir", "2a", 0, 0, 0], ["Pd", "4i", 0.2334, 0, 0.3219]], "relaxed_in": "r²SCAN", "starting_structure": "a calculated one from the Alexandria database"}, "ground_state": {"method": "r²SCAN", "program": "our DFT code", "energy_above_hull_meV_per_atom": 57, "magnetic_order": "none"}, "run_times": {"this_property": ["Our DFT code, r²SCAN single point with Bader charges (7 atoms, 450 k-points): 14 s on 16 vCPUs (AMD EPYC)."]}}